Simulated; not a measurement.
{"material": "amorphous Be₀.₇Zr₀.₃O₁.₃ on GaN", "family": "amorphous insulators on GaN and silicon carbide", "design": {"channel": "GaN", "host": "Be", "guest": "Zr", "share": 0.3, "nitrogen": 0}, "what": "one cell of amorphous Be₀.₇Zr₀.₃O₁.₃", "formula": "Be38Zr16O70", "method": "Quenched from the melt with the learned potential PET-MAD, which also gave the vibrations, and relaxed with its cell in r²SCAN (our DFT code). The gap with vibrations is from one snapshot, so its difference from the gap at rest is noisy. A gap is at Γ. It passes over one filled level for every 20 anions, and up to as many empty ones that are spread over fewer than ten atoms. The optical permittivity is from r²SCAN in VASP.", "check_against_measurements": {"summary": "Barriers for holes were compared with 18 photoemission values from three groups, mostly of simple oxides on GaN. A change of insulator within one group's values was 0.63 eV off, against 1.03 eV for predicting no change, but among the metal oxides alone it was hardly better than predicting no change. Barriers for electrons failed the same check (1.6 eV off, no better than no change), and oxynitrides, the interface's own dipole and the other properties are unchecked.", "properties": {"barrier for holes": {"bar": "missed, with an error in a change of 0.63 eV, where 0.5 was allowed and predicting no change gives 1.03", "least_change_taken_as_resolved": "0.65 eV"}}, "failed": {"barrier for electrons": "an error in a change of 1.63 eV, against a bar of 0.50 and 1.60 for predicting no change"}}, "known_limit": "Against 12 measured cases on GaN and SiC, ten of this method's conduction edges were within about 0.8 eV, as often high as low. MgO's was about 3 eV too low, and that of an oxide of Al and Ti 1.5 eV too high. So a change in the barrier for electrons between insulators was no better than predicting none.", "caveats": ["By our own rule, a cell is partly crystallised if its cations' strongest Bragg peak is over half a perfect crystal's. Glassy ones have 0.15 to 0.4 of it, and some lie between.", "The hybrid's gaps of these glasses can miss those of real films by about 2 eV either way. Silica's is 9.9 eV against a measured 8.9 (Afanas'ev and Stesmans, 2000), and MgO's barriers on GaN are 2.3 eV for holes and 0.1 for electrons, against a measured 1.2 and 2.8 (Supardan and colleagues, 2019)."], "quench_ps": 14.7, "partly_crystallised": false, "density_g_cm3": 3.899, "optical_permittivity_zz": 3.552, "gap_ev": {"r2scan": 4.717, "hse06": 5.875, "dielectric_dependent_pbe0": 6.967, "dielectric_dependent_pbe0_with_vibrations": 6.441}, "cations": {"Be": {"anions_around": 3.737, "median_bond_angstrom": 1.618}, "Zr": {"anions_around": 6.312, "median_bond_angstrom": 2.121}}, "largest_force_left_ev_angstrom": 0.029, "structure_from_learned_potential": {"lattice_angstrom": [[10.805, 0.0, 0.0], [0.0, 10.805, 0.0], [0.0, 0.0, 10.805]], "sites_fractional": [["Be", 0.4419, 0.9485, 0.0014], ["O", 0.9582, 0.4396, 0.3179], ["O", 0.3445, 0.8235, 0.5699], ["O", 0.5208, 0.9172, 0.449], ["Be", 0.4704, 0.3152, 0.312], ["Be", 0.2628, 0.6961, 0.5386], ["O", 0.0278, 0.65, 0.2226], ["Zr", 0.011, 0.6961, 0.3993], ["Be", 0.2656, 0.9476, 0.5855], ["Be", 0.6415, 0.587, 0.7064], ["Be", 0.4828, 0.3989, 0.6524], ["O", 0.8042, 0.285, 0.2271], ["O", 0.7706, 0.915, 0.798], ["O", 0.1458, 0.3204, 0.9771], ["Zr", 0.6543, 0.8124, 0.3684], ["Be", 0.4477, 0.3794, 0.0838], ["Be", 0.127, 0.3145, 0.1185], ["O", 0.7646, 0.4349, 0.4324], ["Be", 0.2997, 0.4816, 0.185], ["Be", 0.9055, 0.4543, 0.4711], ["O", 0.7214, 0.8948, 0.5588], ["Zr", 0.8809, 0.9668, 0.4753], ["O", 0.3969, 0.1877, 0.3102], ["O", 0.6061, 0.1546, 0.9014], ["O", 0.1713, 0.417, 0.2038], ["Zr", 0.6718, 0.5478, 0.0359], ["O", 0.3871, 0.0279, 0.1268], ["Zr", 0.9776, 0.6979, 0.049], ["O", 0.5997, 0.282, 0.3635], ["O", 0.0594, 0.8702, 0.4701], ["Zr", 0.6769, 0.259, 0.5392], ["O", 0.5927, 0.3678, 0.0228], ["O", 0.815, 0.6543, 0.9571], ["Be", 0.447, 0.8059, 0.6956], ["O", 0.9983, 0.5039, 0.0533], ["O", 0.165, 0.4531, 0.6008], ["O", 0.1488, 0.6956, 0.6513], ["O", 0.7448, 0.9803, 0.3039], ["O", 0.1485, 0.2483, 0.45], ["Be", 0.3108, 0.9074, 0.1824], ["Be", 0.9311, 0.2144, 0.663], ["O", 0.2013, 0.6772, 0.4084], ["O", 0.6915, 0.502, 0.8292], ["Zr", 0.0073, 0.4104, 0.8915], ["Be", 0.6737, 0.2284, 0.2525], ["Be", 0.3286, 0.111, 0.0111], ["Zr", 0.0315, 0.0257, 0.0848], ["Be", 0.0458, 0.4972, 0.2049], ["Be", 0.7846, 0.8222, 0.6801], ["Zr", 0.9616, 0.2356, 0.3547], ["O", 0.9364, 0.0593, 0.6517], ["O", 0.847, 0.7884, 0.3861], ["Zr", 0.3131, 0.1767, 0.4723], ["O", 0.8517, 0.3177, 0.9654], ["O", 0.9051, 0.8701, 0.0998], ["Be", 0.2834, 0.7084, 0.2954], ["O", 0.0236, 0.2203, 0.1578], ["O", 0.9403, 0.5825, 0.5265], ["Be", 0.6357, 0.9159, 0.8392], ["Be", 0.5903, 0.9619, 0.5731], ["O", 0.9939, 0.0095, 0.8859], ["O", 0.7441, 0.5313, 0.1965], ["O", 0.4022, 0.2446, 0.0236], ["O", 0.7963, 0.2649, 0.6969], ["Be", 0.3798, 0.8868, 0.4263], ["Be", 0.6613, 0.5225, 0.4666], ["O", 0.5273, 0.6804, 0.6804], ["Be", 0.0661, 0.8301, 0.6217], ["Be", 0.4001, 0.6119, 0.7188], ["O", 0.171, 0.5097, 0.8317], ["O", 0.3422, 0.731, 0.7967], ["O", 0.5802, 0.1079, 0.5825], ["O", 0.958, 0.3277, 0.5345], ["Zr", 0.699, 0.309, 0.8493], ["O", 0.5944, 0.4834, 0.5906], ["Zr", 0.7333, 0.9621, 0.1234], ["O", 0.3011, 0.2183, 0.7885], ["Be", 0.8073, 0.4344, 0.2806], ["Be", 0.9025, 0.6499, 0.6507], ["O", 0.8142, 0.158, 0.4553], ["Zr", 0.2987, 0.3777, 0.876], ["Zr", 0.1432, 0.092, 0.8027], ["O", 0.0415, 0.2486, 0.7592], ["O", 0.384, 0.0263, 0.8968], ["Be", 0.5068, 0.6155, 0.5468], ["O", 0.7614, 0.6712, 0.6976], ["Be", 0.5522, 0.2146, 0.0257], ["Be", 0.4608, 0.1157, 0.2056], ["O", 0.3543, 0.4787, 0.0222], ["Be", 0.1172, 0.5548, 0.7002], ["O", 0.5559, 0.2908, 0.7138], ["Be", 0.1315, 0.9648, 0.3527], ["O", 0.3826, 0.8259, 0.0589], ["O", 0.9301, 0.8027, 0.6496], ["O", 0.362, 0.5889, 0.5619], ["O", 0.9501, 0.5531, 0.7667], ["Be", 0.2167, 0.7815, 0.7479], ["O", 0.1832, 0.0875, 0.9893], ["O", 0.8481, 0.0992, 0.0763], ["Be", 0.8733, 0.2411, 0.0982], ["O", 0.007, 0.0546, 0.3458], ["O", 0.3287, 0.0701, 0.6305], ["O", 0.5896, 0.9084, 0.9803], ["O", 0.5965, 0.1461, 0.1567], ["Be", 0.8117, 0.6003, 0.8208], ["O", 0.5263, 0.6543, 0.0109], ["O", 0.1589, 0.9376, 0.2047], ["O", 0.2879, 0.6285, 0.1793], ["Be", 0.0979, 0.3451, 0.5467], ["O", 0.3875, 0.344, 0.5404], ["O", 0.1355, 0.7381, 0.9656], ["Be", 0.5357, 0.7856, 0.0693], ["O", 0.4101, 0.4742, 0.757], ["Zr", 0.3111, 0.6673, 0.9973], ["O", 0.5337, 0.924, 0.7251], ["O", 0.3578, 0.828, 0.2979], ["Be", 0.3005, 0.4591, 0.5615], ["O", 0.1652, 0.9156, 0.7022], ["Zr", 0.4685, 0.1168, 0.7547], ["Be", 0.8945, 0.9877, 0.7807], ["O", 0.5946, 0.6436, 0.4328], ["O", 0.6251, 0.8045, 0.1844], ["O", 0.2545, 0.9944, 0.4354], ["O", 0.4276, 0.4138, 0.2243]]}, "structure_after_r2scan": {"lattice_angstrom": [[10.82, 0.068, -0.088], [0.068, 11.032, 0.148], [-0.088, 0.148, 10.429]], "sites_fractional": [["Be", 0.4383, 0.9546, 0.0026], ["O", 0.9564, 0.4412, 0.3171], ["O", 0.3443, 0.82, 0.5689], ["O", 0.5188, 0.9207, 0.4478], ["Be", 0.4554, 0.3238, 0.3483], ["Be", 0.2614, 0.6987, 0.5388], ["O", 0.0218, 0.6555, 0.2145], ["Zr", 0.0064, 0.6954, 0.3991], ["Be", 0.2616, 0.9361, 0.5937], ["Be", 0.6384, 0.5905, 0.7022], ["Be", 0.4871, 0.402, 0.6425], ["O", 0.802, 0.2887, 0.2272], ["O", 0.7759, 0.9144, 0.8045], ["O", 0.1457, 0.3275, 0.9765], ["Zr", 0.6528, 0.8138, 0.3729], ["Be", 0.4434, 0.3811, 0.093], ["Be", 0.1267, 0.3197, 0.1216], ["O", 0.7662, 0.4323, 0.4387], ["Be", 0.2946, 0.4837, 0.1979], ["Be", 0.9101, 0.4517, 0.4741], ["O", 0.7215, 0.8976, 0.5595], ["Zr", 0.8811, 0.9658, 0.4699], ["O", 0.3979, 0.1858, 0.3215], ["O", 0.6031, 0.1622, 0.906], ["O", 0.167, 0.4227, 0.2064], ["Zr", 0.6641, 0.5482, 0.0399], ["O", 0.3917, 0.029, 0.1353], ["Zr", 0.9765, 0.7062, 0.032], ["O", 0.5982, 0.2881, 0.3666], ["O", 0.0578, 0.8686, 0.4674], ["Zr", 0.685, 0.2549, 0.5371], ["O", 0.5905, 0.3684, 0.0304], ["O", 0.8025, 0.663, 0.9654], ["Be", 0.4436, 0.8018, 0.6943], ["O", 0.9961, 0.5136, 0.0482], ["O", 0.1704, 0.4422, 0.5788], ["O", 0.149, 0.6889, 0.6491], ["O", 0.7487, 0.9779, 0.3036], ["O", 0.1437, 0.2318, 0.4604], ["Be", 0.3129, 0.9075, 0.1833], ["Be", 0.9359, 0.2025, 0.6616], ["O", 0.1954, 0.6811, 0.4059], ["O", 0.6876, 0.5048, 0.8326], ["Zr", 0.0037, 0.4204, 0.8914], ["Be", 0.6703, 0.2368, 0.2525], ["Be", 0.3294, 0.1182, 0.0231], ["Zr", 0.0331, 0.0332, 0.0887], ["Be", 0.041, 0.5029, 0.2042], ["Be", 0.787, 0.8231, 0.6818], ["Zr", 0.967, 0.2355, 0.3577], ["O", 0.9289, 0.0531, 0.6465], ["O", 0.8442, 0.7858, 0.3892], ["Zr", 0.3089, 0.1667, 0.4818], ["O", 0.8542, 0.3218, 0.9659], ["O", 0.91, 0.8741, 0.0915], ["Be", 0.2817, 0.7103, 0.2957], ["O", 0.0236, 0.2286, 0.1588], ["O", 0.9419, 0.5782, 0.5327], ["Be", 0.6377, 0.9107, 0.8366], ["Be", 0.5891, 0.9624, 0.5744], ["O", 0.0064, 0.014, 0.8839], ["O", 0.738, 0.5303, 0.2038], ["O", 0.3991, 0.2487, 0.0289], ["O", 0.8058, 0.2572, 0.7086], ["Be", 0.3796, 0.8857, 0.4283], ["Be", 0.6618, 0.5226, 0.4594], ["O", 0.5228, 0.6794, 0.6761], ["Be", 0.0672, 0.824, 0.6237], ["Be", 0.3996, 0.6067, 0.7143], ["O", 0.1637, 0.497, 0.8109], ["O", 0.3405, 0.7191, 0.7969], ["O", 0.577, 0.1063, 0.5826], ["O", 0.957, 0.3238, 0.5374], ["Zr", 0.6987, 0.3134, 0.8514], ["O", 0.5924, 0.4914, 0.5873], ["Zr", 0.7376, 0.9645, 0.1183], ["O", 0.3238, 0.2309, 0.7684], ["Be", 0.8074, 0.4308, 0.283], ["Be", 0.9004, 0.6499, 0.6561], ["O", 0.8158, 0.1558, 0.4503], ["Zr", 0.298, 0.3764, 0.872], ["Zr", 0.1705, 0.0804, 0.8037], ["O", 0.0729, 0.2337, 0.7233], ["O", 0.3729, 0.0355, 0.8973], ["Be", 0.5051, 0.6152, 0.5379], ["O", 0.7549, 0.6768, 0.6963], ["Be", 0.5494, 0.2208, 0.0328], ["Be", 0.465, 0.1162, 0.2183], ["O", 0.3613, 0.4831, 0.0142], ["Be", 0.1374, 0.5462, 0.6722], ["O", 0.5644, 0.2929, 0.7015], ["Be", 0.1303, 0.9608, 0.3533], ["O", 0.3811, 0.832, 0.0562], ["O", 0.9314, 0.7972, 0.6538], ["O", 0.3599, 0.5873, 0.5512], ["O", 0.9331, 0.5622, 0.7833], ["Be", 0.1952, 0.7603, 0.7821], ["O", 0.1857, 0.1015, 0.9984], ["O", 0.8493, 0.1037, 0.0777], ["Be", 0.8734, 0.2434, 0.1002], ["O", 0.0069, 0.0535, 0.3348], ["O", 0.3181, 0.0559, 0.6474], ["O", 0.5854, 0.9157, 0.9776], ["O", 0.5962, 0.1487, 0.1633], ["Be", 0.8005, 0.6063, 0.8273], ["O", 0.5246, 0.6642, 0.0125], ["O", 0.1615, 0.9333, 0.202], ["O", 0.2871, 0.6271, 0.1822], ["Be", 0.098, 0.3184, 0.5813], ["O", 0.3956, 0.3506, 0.5061], ["O", 0.1387, 0.7335, 0.931], ["Be", 0.538, 0.7939, 0.0679], ["O", 0.4131, 0.4696, 0.7512], ["Zr", 0.3246, 0.6685, 0.9981], ["O", 0.5329, 0.9192, 0.7251], ["O", 0.3596, 0.8233, 0.2997], ["Be", 0.3015, 0.4582, 0.5316], ["O", 0.1633, 0.9019, 0.7103], ["Zr", 0.4776, 0.12, 0.7552], ["Be", 0.9004, 0.9874, 0.7818], ["O", 0.5943, 0.6442, 0.4221], ["O", 0.6299, 0.8094, 0.1829], ["O", 0.254, 0.9919, 0.4364], ["O", 0.4183, 0.413, 0.2356]]}, "run_times": ["r²SCAN and HSE06 on the channel's crystal in our DFT code (4 atoms): 11 s on 16 vCPUs (Intel Xeon).", "melt, quench and vibrations of the glass with PET-MAD, 6 runs (124 atoms): 2,640 to 2,899 s each on 4 vCPUs (AMD EPYC).", "r²SCAN relaxation of the glass in our DFT code, 6 runs (124 atoms): 126 to 358 s each on 16 vCPUs (AMD EPYC, Intel Xeon).", "levels of the glass in our DFT code, once with HSE06 and twice with dielectric-dependent PBE0, 6 runs (124 atoms): 159 to 272 s each on 16 vCPUs (AMD EPYC, Intel Xeon).", "melt and quench of the insulator on the channel with PET-MAD, 10 runs (308 atoms): 1,597 to 2,443 s each on 16 vCPUs (AMD EPYC).", "r²SCAN relaxation of the stack in our DFT code, 10 runs (398 atoms): 273 to 1,484 s each on 16 vCPUs (AMD EPYC, Intel Xeon)."]}